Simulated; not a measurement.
{"formula": "C12H12Cl2N2Pt", "space_group": "C2/c", "property": "relaxed structure and formation energy", "method": {"name": "r²SCAN+rVV10", "program": "dft", "known_error": "On molecular and organic crystals with hydrogen in our tests, none with a Hubbard U, it put 14 formation energies 0.1 eV per atom below their measured enthalpies, and made volumes 5% too small, on average. Its competing phases and elements may have used any of our builds. Put on one zero, their energies agreed within 0.13 meV per atom in nine of ten, but about one magnetic run in fifty ended in another state."}, "notes": ["The values with spin–orbit coupling rest on a further run, with no atom moved. All the others leave it out.", "The hull is built from a list of measured and predicted phases of these elements, in the same method. Most of those were relaxed by a learned potential and then loosely by DFT, which in a few left the potential's cell as it was.", "In our tests the cohesive energies of 22 transition metals missed by 0.4 eV per atom on average, and a compound carries its elements' errors in proportion.", "The formation energy leaves out zero-point energy, which matters with so much hydrogen.", "The cohesive energy is relative to free atoms, and not to free molecules.", "An organic compound can lie far above the hull and still keep, since its bonds change only over high barriers.", "The groups are judged by their atoms' distances, and leave out bonds to metals.", "A label such as H1 counts that element's sites, in the structure's order.", "The formation energy is relative to N₂ molecules, H₂ molecules, fcc Pt, graphite and Cl₂ molecules.", "Our list of phases has no other structure of this formula, so none was compared.", "In a crystal of molecules, the gap in r²SCAN+rVV10 was typically 35 to 45% narrower than by G₀W₀ in our tests.", "With spin–orbit coupling a gap in r²SCAN+rVV10 is usually too narrow, so it needn't be nearer the real one than the gap without."], "values": {"formation_energy_eV_per_atom": -0.144, "energy_above_hull_meV_per_atom": 192, "cohesive_energy_eV_per_atom": 4.93, "band_gap_eV": 2.41, "gap_is_direct": true, "least_direct_gap_eV": 2.41, "density_g_per_cm3": 2.5, "volume_Å3_per_atom": 10.31, "magnetic_order": "none", "formation_energy_with_spin_orbit_eV_per_atom": -0.143, "band_gap_with_spin_orbit_eV": 2.21, "least_direct_gap_with_spin_orbit_eV": 2.21, "covalent_groups_of_non_metals_per_formula_unit": {"C12H12N2": 1}, "dimensions_of_bonding": 0, "is_polar": false, "nearest_neighbours_Å": {"H–C": 1.08, "N–C": 1.34, "C–C": 1.38, "N–Pt": 2.01, "Pt–Cl": 2.3}, "neighbours": {"N": "2 C at 1.34 and 1.36 Å (119° apart) and 1 Pt at 2.01 Å", "H1, H2, H3, H4, H5 and H6": "1 C at 1.08 to 1.10 Å", "Pt": "2 N at 2.01 Å (81° apart) and 2 Cl at 2.30 Å [PtN₂Cl₂ square, angles 81 to 95°]", "C1": "1 N at 1.36 Å and 2 C at 1.39 and 1.45 Å", "C2 and C4": "1 H at 1.08 Å and 2 C at 1.38 to 1.39 Å (C–C–C 119 to 120°)", "C3": "1 H at 1.08 Å, 1 N at 1.34 Å and 1 C at 1.39 Å (N–C–C 123°)", "C5": "3 C (2 at 1.39 and 1 at 1.49 Å)", "C6": "3 H (2 at 1.09 and 1 at 1.10 Å) and 1 C at 1.49 Å", "Cl": "1 Pt at 2.30 Å"}, "lowest_mixture_of_other_formulas": [{"formula": "NH4Cl", "space_group": "P-43m", "share_of_atoms": 0.414, "formation_energy_eV_per_atom": -0.706, "structure_is_from": "the Materials Project"}, {"formula": "C", "share_of_atoms": 0.379}, {"formula": "CH4", "space_group": "I-43m", "share_of_atoms": 0.172, "formation_energy_eV_per_atom": -0.258, "structure_is_from": "the Materials Project"}, {"formula": "Pt", "share_of_atoms": 0.035}], "energy_above_that_mixture_meV_per_atom": 192}, "structure": {"cell": {"a": 12.834, "b": 9.09, "c": 11.873, "beta": 120.31}, "sites": [["N", "8f", 0.0657, 0.0369, 0.377], ["H", "8f", 0.0402, 0.3325, 0.8525], ["H", "8f", 0.1576, 0.1588, 0.5444], ["H", "8f", 0.1607, 0.3105, 0.0908], ["H", "8f", 0.1576, 0.4863, 0.745], ["H", "8f", 0.2158, 0.0249, 0.7705], ["H", "8f", 0.2345, 0.3419, 0.7156], ["Pt", "4e", 0, 0.2049, 0.25], ["C", "8f", 0.0346, 0.0988, 0.8207], ["C", "8f", 0.0676, 0.2248, 0.8969], ["C", "8f", 0.1345, 0.0478, 0.5068], ["C", "8f", 0.1365, 0.2123, 0.0312], ["C", "8f", 0.1737, 0.0745, 0.0887], ["C", "8f", 0.2463, 0.445, 0.7677], ["Cl", "8f", 0.0775, 0.385, 0.4079]], "relaxed_in": "r²SCAN+rVV10", "before_relaxation": {"source": "a measured one from the Crystallography Open Database", "space_group": "C2/c", "cell": {"a": 13.162, "b": 9.088, "c": 12.125, "beta": 121.11}, "sites": [["N", "8f", 0.065, 0.0389, 0.376], ["H", "8f", 0.0435, 0.3174, 0.8554], ["H", "8f", 0.1564, 0.1445, 0.5427], ["H", "8f", 0.1572, 0.2962, 0.0808], ["H", "8f", 0.1689, 0.4782, 0.752], ["H", "8f", 0.2188, 0.0214, 0.759], ["H", "8f", 0.2408, 0.353, 0.7278], ["Pt", "4e", 0, 0.2077, 0.25], ["C", "8f", 0.0347, 0.0972, 0.8206], ["C", "8f", 0.0673, 0.2234, 0.8949], ["C", "8f", 0.1335, 0.0495, 0.5049], ["C", "8f", 0.1356, 0.2107, 0.0284], ["C", "8f", 0.1721, 0.0731, 0.085], ["C", "8f", 0.2477, 0.4466, 0.7713], ["Cl", "8f", 0.0768, 0.3869, 0.4062]]}}, "measured": ["Measured at 105 K: a = 13.162 Å, b = 9.088 Å, c = 12.125 Å and β = 121.11° (Maheshwari et al., Acta Crystallographica B, 2007; COD 2102880). The relaxed volume is 3.7% smaller. In the measured cell, the relaxed fractional coordinates put every atom but H within 0.05 Å of its measured place, and every H within 0.17 Å. A measured place of H is often rough, above all where it was found with X-rays, which hardly see H and put it too near the atom that it is bonded to."], "notes_on_the_results": {"notes": ["DFT reaches this structure both by itself and after a learned potential has taken the relaxation's first steps. No distortion of lower symmetry was looked for, except any that an order of spins or orbitals brings, so the crystal may be unstable against one.", "The strongest bonds, judged by their lengths, form separate PtC₁₂N₂H₁₂Cl₂ groups, and the shortest contact between those is H–H at 2.20 Å. Between atoms other than H it is N–C at 3.32 Å.", "No moments survive from a start with parallel spins.", "The band gap is direct, at a point near k = (0, 0.83, 0). The valence bands are as high at Γ, to within 0.01 eV. Here k is in the reciprocal axes of the conventional cell."]}, "run_times": {"relaxation_and_ground_state": ["The learned potential PET-MAD, first guess at the structure, which DFT may not use (58 atoms): 35 s on 4 vCPUs (AMD EPYC).", "r²SCAN+rVV10 single point, 3 runs (58 atoms): from 8 s (16 k-points, spin-polarised) to 11 s (15 k-points) on 16 vCPUs, summing to 27 s.", "r²SCAN+rVV10 relaxation, 5 runs (58 atoms): from 17 s (15 k-points, 4 steps) to 72 s (18 k-points, 11 steps) on 16 vCPUs, summing to 2.9 min.", "r²SCAN+rVV10 single point with band energies, 2 runs (58 atoms, 18 k-points): 12 s (bands at 21 k-points) and 40 s (bands at 46 k-points) on 16 vCPUs (Intel Xeon).", "r²SCAN+rVV10+SOC single point with band energies, 2 runs (58 atoms, 15 k-points): 26 s (bands at 13 k-points) and 35 s (with a search for the band edges over many further k-points) on 16 vCPUs (Intel Xeon).", "Together these used 87 vCPU-minutes."]}}